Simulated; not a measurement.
{"film": "amorphous Ga₂O₃", "defect": "one added H", "method": "Plane-wave PAW DFT in VASP 6.6.1, with the potentials In_d, Ga_d_GW, Zn, O and H, at 450 eV, in a periodic amorphous cell of about 72 metal atoms, made self-consistent at the one k-point (¼, ¼, ¼). Each run begins with a rough one in PBEsol, which in a charged cell gives a BRMIX warning, as it starts from neutral atoms. Every run is a single point at a structure that r²SCAN relaxed in our DFT code, in a cell that a learned potential had quenched. A defect's structure is a minimum from a search about one site. It needn't be the lowest there, nor its charge the stable one. The cell has one defect for about 100 O, and a uniform background cancels any charge. Its O are matched to the perfect film's by the least movement, which also names any vacant site, and a distance from the defect is from the nearest of that site and its H. r²SCAN and LAK are meta-GGAs, and HSE06 is a screened hybrid. A quadrupole coupling, as NMR sees it, is C_Q = eQV_zz/h, where V_zz is the largest principal value in size of the electric field gradient at the nucleus, with the atoms at rest and no spin. η is that tensor's asymmetry, from 0 to 1, and near 1 the sign of C_Q means little. Q is 2.85783 for ²H, −25.58 for ¹⁷O, 772 for ¹¹⁵In, 107 for ⁷¹Ga and 122 for ⁶⁷Zn, in mb (Pyykkö, Mol. Phys. 116, 1328, 2018), the last good to 8%. The cores are frozen, so their polarisation is left out. The atoms described are any H, any hydroxyl's O, the nearest metal to any H on metal and, where electrons are trapped, the nearby metal or pair of metals whose spheres gain most s electrons in r²SCAN. Beside an H, those must also match the metals that hold the electrons in our DFT code. If that leaves no O or no metal, the most changed one is added, which is that within 4 Å whose 1s level the defect moves most, up or down. In, Ga and Zn count as bonded to O within 2.65, 2.35 and 2.5 Å, and to H within 2.45, 2.2 and 2.25, and H to O within 1.3.", "film's_making": "The film is modelled by 8 cubic, periodic and stoichiometric cells of 180 atoms, with no surface and no hydrogen of their own. A learned potential cooled each from a melt, at 10 K/ps from 1,900 to 700 K, at no pressure. r²SCAN relaxed the cells to zero pressure, though a cube keeps a shear stress of about 1 GPa, and aged them: it put a vacancy (neutral, and +2) or a proton at each O, or a hydride beside each metal atom, relaxed, undid that and relaxed again, and kept any form that was over 0.04 eV lower with no O–O or metal–metal bond. A wider search can still find lower ones. A sputtered or ALD film isn't made so, and its structure may differ.", "known_errors": "Against PySCF's r²SCAN with all electrons in 11 small molecules, the gradients at In, Ga and Zn were on average 10 to 12% too small with the usual potentials, and 2 to 4% with semicore ones, which free the next s and p shells. With either they were about 4% too small at O, and 3% too large at H. In four cells of amorphous InGaZnO₄, semicore potentials raised In's by 10%, Ga's by 9% and Zn's by 4%. No value here is corrected for that. In five defects' cells with the usual potentials, a cutoff of 600 eV or four k-points moved an element's in r²SCAN by under 1% on average. No larger cell was tried, and no second code has repeated a film.", "lab_check": "Against seven measured couplings of Zn, Ga and O in crystalline oxides and hydroxides, r²SCAN's median miss was 20%, which misses our bar of 15%, LAK's 20% and HSE06's 18%. r²SCAN's were 20 to 26% too small at three Ga, 43% at the one Zn, and up to 17% too large at three O. With semicore potentials, which we tried afterwards, its median miss was 18%. We found none at In or H, or in a film.", "series": "Quadrupole couplings: added H atoms in amorphous Ga₂O₃", "cell": {"name": "cell 2, site 103", "atoms_with_no_defect": "Ga72 O108", "side_Å": 12.88, "film's_density_g/cm³": 5.26}, "charge": "−1", "hydrogen_is": "a hydroxyl", "atoms_within_4_Å_of_the_defect_or_described_below,_by_their_numbers_in_this_cell,_xyz_in_Å": "H 180: 0.00 0.00 0.00; O 176: -0.49 0.48 -0.69; O 103: 0.09 -1.37 1.51; Ga 32: -2.08 1.41 -0.05; Ga 52: 0.38 1.02 -2.28; Ga 44: -1.75 -1.48 1.32; O 178: 0.18 1.38 2.29; Ga 1: 1.37 -0.17 2.32; Ga 62: 0.86 -1.88 -1.78; O 140: 2.01 -1.89 -0.27; O 166: -2.41 0.25 1.38; O 161: 2.65 0.50 1.11; O 104: 1.40 -0.40 -2.78; O 80: -2.34 -2.10 -0.27; O 168: -1.13 2.96 0.14; Ga 0: -1.47 -2.31 -2.08; Ga 9: 0.17 3.13 1.51; Ga 53: 3.46 -0.81 0.06; Ga 64: 1.23 -2.96 1.58; O 118: 1.70 3.15 0.49; O 156: 1.88 2.04 -2.38; O 133: -1.08 1.68 -3.12; O 99: -3.26 1.08 -1.49", "about_this_form": ["Its H is bonded as at charge +1, and metals nearby trap the two further electrons. Except in Ga-rich films with no In, such forms nearly always lie over their site's form at +1 in HSE06, even with the Fermi level at the conduction edge.", "The film doesn't go back once this defect is undone, so its changes include a lasting rearrangement."], "nuclei": [{"nucleus": "²H of atom 180", "is": "a hydroxyl's H", "neighbours_(and_how_many_O_each_metal_has)": "nearest O at 0.974 and 2.04 Å; its O has Ga at 1.89 Å (4 O), Ga at 1.95 Å (5 O)", "C_Q_MHz": {"r²SCAN": 0.266, "LAK": 0.265, "HSE06": 0.267}, "η": {"r²SCAN": 0.1, "LAK": 0.1, "HSE06": 0.1}}, {"nucleus": "¹⁷O of atom 176", "is": "a hydroxyl's O", "neighbours_(and_how_many_O_each_metal_has)": "Ga at 1.89 Å (4 O), Ga at 1.95 Å (5 O); H at 0.974 Å", "from_the_defect_Å": 0.97, "in_the_perfect_film": "Ga at 1.87 Å (4 O), Ga at 1.88 Å (4 O), Ga at 2.15 Å (5 O)", "moved_from_there_Å": 0.7, "in_the_perfect_film_in_r²SCAN": {"C_Q_MHz": 5.01, "η": 0.05}, "C_Q_MHz": {"r²SCAN": 7.41, "LAK": 7.27, "HSE06": 7.54}, "η": {"r²SCAN": 0.78, "LAK": 0.86, "HSE06": 0.76}}, {"nucleus": "⁷¹Ga of atom 62", "is": "a metal with a share of the trapped electrons", "neighbours": "O at 1.86, 1.90 and 1.98 Å; nearest metal Ga at 2.40 Å", "from_the_defect_Å": 2.73, "in_the_perfect_film": "O at 1.81, 1.82, 1.84 and 1.90 Å; nearest metal Ga at 2.85 Å", "moved_from_there_Å": 0.42, "s_electrons_gained_in_r²SCAN": 0.12, "in_the_perfect_film_in_r²SCAN": {"C_Q_MHz": 26.8, "η": 0.2}, "C_Q_MHz": {"r²SCAN": -31.6, "LAK": -33.2, "HSE06": -32.7}, "η": {"r²SCAN": 0.69, "LAK": 0.67, "HSE06": 0.7}}, {"nucleus": "⁷¹Ga of atom 0", "is": "a metal with a share of the trapped electrons", "neighbours": "O at 1.87, 2.00, 2.02 and 2.16 Å; nearest metal Ga at 2.40 Å", "from_the_defect_Å": 3.44, "in_the_perfect_film": "O at 1.83, 1.88, 1.89, 1.92 and 2.15 Å; nearest metal Ga at 2.89 Å", "moved_from_there_Å": 0.71, "s_electrons_gained_in_r²SCAN": 0.11, "in_the_perfect_film_in_r²SCAN": {"C_Q_MHz": 12.3, "η": 0.92}, "C_Q_MHz": {"r²SCAN": -41.1, "LAK": -42.5, "HSE06": -42.4}, "η": {"r²SCAN": 0.31, "LAK": 0.3, "HSE06": 0.3}}], "other_atoms_within_4_Å": {"columns": "the atom (and its neighbours), its distance from the defect in Å, C_Q in MHz in the perfect film in r²SCAN, the same here in r²SCAN, LAK and HSE06, and η here in r²SCAN", "rows": ["O 103 (Ga3) 2.04 6.47 5.45 5.15 5.60 0.39", "Ga 32 (5 O, was 4 O) 2.51 8.1 -15.1 -15.4 -15.6 0.76", "Ga 52 (4 O) 2.52 37.2 20.1 20.1 21.1 0.94", "Ga 44 (4 O) 2.65 -13.5 -12.1 -12.0 -12.4 0.95", "O 178 (Ga3) 2.68 5.58 5.47 5.22 5.57 0.56", "Ga 1 (5 O) 2.70 -7.6 9.8 9.9 10.1 0.13", "O 140 (Ga4) 2.77 4.39 -4.26 -4.07 -4.36 0.71", "O 166 (Ga3) 2.79 5.76 5.30 4.99 5.51 0.24", "O 161 (Ga3) 2.92 5.79 5.60 5.17 5.84 0.21", "O 104 (Ga3) 3.14 5.33 4.15 3.80 4.34 0.11", "O 80 (Ga3) 3.16 5.22 4.71 4.26 4.94 0.45", "O 168 (Ga3) 3.17 5.90 5.70 5.32 5.91 0.27", "Ga 9 (4 O) 3.48 -19.7 -23.1 -23.1 -24.1 0.29", "Ga 53 (4 O) 3.55 11.2 11.4 11.6 11.9 0.79", "Ga 64 (6 O) 3.57 -10.2 -7.3 -7.4 -7.5 0.78", "O 118 (Ga3) 3.62 5.20 5.64 5.24 5.84 0.67", "O 156 (Ga3, was Ga2) 3.65 4.61 4.83 4.53 4.99 0.43", "O 133 (Ga3) 3.71 5.57 6.19 5.79 6.39 0.45", "O 99 (Ga3) 3.75 5.59 5.97 5.55 6.19 0.24"]}, "run_times": ["r²SCAN ground state, with core levels and field gradients, in VASP, 2 runs (180 to 181 atoms): 590 to 594 s each on 16 vCPUs (AMD EPYC).", "LAK ground state, with core levels and field gradients, in VASP (181 atoms): 694 s on 16 vCPUs (AMD EPYC).", "HSE06 ground state, with core levels and field gradients, in VASP (181 atoms): 3,817 s on 16 vCPUs (AMD EPYC)."]}